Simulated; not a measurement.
{"formula": "SrAu3Ga4", "space_group": "P4/mmm", "property": "orbital make-up of the electronic states", "method": {"name": "r²SCAN, with Löwdin's projections of the states", "program": "our DFT code", "known_error": "In our tests on 61 crystals, our DFT code and VASP agreed within 0.05 eV on a centre and 1 point on a share nine times in ten, but another choice of orbitals often changes a share by 10 to 60% of itself, and typically moves a centre by 0.1 eV, or by 0.3 for an early metal's d and 0.7 for a metal's p."}, "notes": ["Our DFT code projects the states on free atoms' orbitals, made orthogonal by Löwdin's method, and our own script averages over energy, so counts and shares are approximate.", "A shell's centre is the mean energy of the middle 80% of its filled states, over all its element's atoms, and its marks are the means around their 10% and 90% points. Its count includes its share of the bonds, so a formally empty shell has one too.", "Energies are from the Fermi level, and states are counted down to −12 eV, or −17 for Ga 4s and Ga 4p. A shell may have gaps between its marks, so its centre is a mean and needn't be a level. Weight in a distant band can pull a mark far out, and the centre too.", "Densities of states are of both spins, and are converged to about 5%, except beside narrow peaks and in dips. Those at the Fermi level are averaged over about 0.1 eV, so beside a steep edge they take in its tail.", "The rest of the states lies in shells that aren't named, such as most elements' outer s, or in no orbital, as between the atoms. Most metals' empty p shells aren't projected on, so their neighbours' counts and shares take in part of that weight.", "The empty d shell of Sr is projected on for the shares, and not for the counts.", "The d shell of Sr is wide enough to take in part of the neighbours' states, so its weight at the Fermi level can be too high.", "These states are calculated without spin–orbit coupling, which would split Au 5d."], "values": {"filled_shells": {"Au 5d": {"electrons_per_atom": 9.6, "centre_eV": -5.26, "lower_mark_eV": -6.6, "upper_mark_eV": -3.8}, "Ga 4s": {"electrons_per_atom": 1.3, "centre_eV": -6.19, "lower_mark_eV": -9.5, "upper_mark_eV": -1.3}, "Ga 4p": {"electrons_per_atom": 2.2, "centre_eV": -3.67, "lower_mark_eV": -8.0, "upper_mark_eV": -0.5}}, "states_at_the_fermi_level_per_eV_per_atom": 0.34, "mean_states_per_eV_per_atom_in_ranges_from_the_fermi_level": {"−1.5 to 0 eV": 0.4, "−0.3 to 0 eV": 0.35, "0 to 0.3 eV": 0.36, "0 to 1.5 eV": 0.31}, "shares_at_the_fermi_level_percent": {"Ga 4p": 53, "Sr 4d": 13, "Ga 4s": 10, "Au 5d": 9, "the rest": 15}, "states_at_the_fermi_level_per_eV_per_atom_of_its_element": {"Sr 4d": 0.36, "Au 5d": 0.081, "Ga 4s": 0.067, "Ga 4p": 0.36}}, "structure": {"cell": {"a": 4.391, "c": 8.569}, "sites": [["Sr", "1a", 0, 0, 0], ["Au", "1b", 0, 0, 0.5], ["Au", "2h", 0.5, 0.5, 0.1623], ["Ga", "4i", 0, 0.5, 0.3289]], "relaxed_in": "r²SCAN", "starting_structure": "a calculated one from the Materials Project"}, "ground_state": {"method": "r²SCAN", "program": "our DFT code", "energy_above_hull_meV_per_atom": 2, "magnetic_order": "none"}, "notes_on_the_results": {"notes": ["Within 1.5 eV of the Fermi level the density of states, per eV and atom and averaged over about 0.1 eV, is highest (0.45) at −1.20 eV. Within 1.5 eV of the Fermi level it is lowest (0.23) at +1.20 eV."]}, "run_times": {"this_property": ["Our DFT code, r²SCAN single point with density of states, 2 runs (8 atoms, 256 k-points, 1,800-point k-mesh for the density of states): 14 to 15 s each on 16 vCPUs (AMD EPYC).", "Of these, the runs added for the analysis of the shells (methods run: r²SCAN) used 4.0 vCPU-minutes.", "Of these, the runs added for the analysis of the Fermi level (methods run: r²SCAN) used 3.7 vCPU-minutes.", "A calculation may also rest on runs that weren't added for it."]}}